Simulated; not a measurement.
{"formula": "TlCmTe2", "space_group": "R-3m", "property": "relaxed structure and formation energy", "method": {"name": "r²SCAN+rVV10", "program": "dft", "known_error": "On compounds of Pa to Cm in our tests, with or without rVV10, it missed over 50 measured formation enthalpies by 0.07 to 0.08 eV per atom and 147 volumes by 2.2% on average."}, "notes": ["DFT took every step of the relaxation. No distortion of lower symmetry was looked for, except any that an order of spins or orbitals brings, so the crystal may be unstable against one.", "The values with spin–orbit coupling rest on a further run, with no atom moved and the spins started along c. All the others leave it out. With Pa to Cm we haven't tested the coupling's effect on the formation energy against measurement, and it can differ much between functionals and between programs.", "The hull is built from a list of measured and predicted phases of these elements, in the same method. Most of those were relaxed by a learned potential and then loosely by DFT, which in a few left the potential's cell as it was.", "In our tests the cohesive energies of Th to Cm missed by up to 1 eV per atom.", "Without spin–orbit coupling, which lowers free atoms of Tl, Pb, Bi and Po, the cohesive energy is too high.", "The density takes Cm's mass number as 247.", "Our list of phases has no other structure of this formula, so none was compared.", "Nearly all the compounds of Cm from which the hull is built are copies of like elements' compounds, so a missing competing phase is likelier than usual.", "Curium has no stable isotope, so this crystal is radioactive.", "Its gap is called direct or indirect in the zone of the magnetic cell, which is twice as large as the crystal's primitive cell and folds its bands.", "Without spin–orbit coupling, a narrow gap in r²SCAN+rVV10 of a compound of Sb, Te, Hg or Tl can be too wide as well as too narrow.", "With spin–orbit coupling a gap in r²SCAN+rVV10 is usually too narrow, so it needn't be nearer the real one than the gap without.", "r²SCAN+rVV10 can choose the wrong magnetic order, or give one to a crystal that really has none."], "structure": {"cell": {"a": 4.483, "c": 24.256}, "sites": [["Tl", "3a", 0, 0, 0], ["Cm", "3b", 0, 0, 0.5], ["Te", "6c", 0, 0, 0.2397]], "relaxed_in": "r²SCAN+rVV10", "before_relaxation": {"source": "a guess, made by putting other elements into another crystal's structure, with its cell estimated from like compounds, by learned potentials and a fit to DFT's volumes", "space_group": "R-3m", "cell": {"a": 4.504, "c": 24.45}, "sites": [["Tl", "3a", 0, 0, 0], ["Cm", "3b", 0, 0, 0.5], ["Te", "6c", 0, 0, 0.2384]]}}, "values": {"formation_energy_eV_per_atom": -1.154, "energy_above_hull_meV_per_atom": 0, "cohesive_energy_eV_per_atom": 4.03, "band_gap_eV": 0.93, "gap_is_direct": false, "least_direct_gap_eV": 0.99, "density_g_per_cm3": 8.34, "volume_Å3_per_atom": 35.17, "magnetic_order": "antiferromagnetic", "kind_of_order_is_decided_in_this_method": true, "net_moment_μB_per_formula_unit": 0.0, "formation_energy_with_spin_orbit_eV_per_atom": -1.101, "band_gap_with_spin_orbit_eV": 0.76, "dimensions_of_bonding": 3, "is_polar": false, "nearest_neighbours_Å": {"Cm–Te": 3.14, "Tl–Te": 3.44}, "neighbours": {"Tl": "6 Te at 3.44 Å [TlTe₆ octahedron, angles 81 to 99°]", "Cm": "6 Te at 3.14 Å [CmTe₆ octahedron]", "Te": "3 Cm at 3.14 Å and 3 Tl at 3.44 Å"}, "lowest_mixture_of_other_formulas": [{"formula": "Cm2Te3", "space_group": "Pnma", "share_of_atoms": 0.556, "formation_energy_eV_per_atom": -1.562, "structure_is_by_analogy": true}, {"formula": "Tl9CmTe6", "space_group": "I4/m", "share_of_atoms": 0.444, "formation_energy_eV_per_atom": -0.555, "structure_is_by_analogy": true}], "energy_above_that_mixture_meV_per_atom": -39}, "notes_on_the_results": {"notes": ["Through its 6 Te, Tl shares edges with 6 Tl and 6 Cm, and corners with 6 Cm. Through its 6 Te, Cm shares edges with 6 Tl and 6 Cm, and corners with 6 Tl.", "The formation energy is relative to hcp Tl, antiferromagnetic distorted double hcp Cm and trigonal Te.", "The relaxed crystal is itself among the listed phases, one built by analogy with a form of TlGdTe₂.", "Spin–orbit coupling changes the gap by at most a third, and on average narrows the direct gaps by under a third of the least one, so the bands are taken not to be inverted by it."]}, "run_times": {"relaxation_and_ground_state": ["r²SCAN+rVV10 single point, 5 runs (spin-polarised): from 24 s (4 atoms, 200 k-points, light settings) to 51 s (8 atoms, 98 k-points, light settings) on 4 vCPUs (Intel Xeon), summing to 2.9 min.", "r²SCAN+rVV10 single point, 2 runs (8 atoms, 100 k-points, spin-polarised, light settings): 6 to 13 s each on 16 vCPUs.", "r²SCAN+rVV10 relaxation (4 atoms, 64 k-points, spin-polarised, 6 steps): 85 s on 4 vCPUs (Intel Xeon).", "r²SCAN+rVV10 relaxation, 4 runs (spin-polarised): from 48 s (4 atoms, 196 k-points, 5 steps) to 2.1 min (8 atoms, 196 k-points, 5 steps) on 16 vCPUs (Intel Xeon), summing to 4.5 min.", "r²SCAN+rVV10 single point with band energies, 2 runs (8 atoms, 196 k-points, spin-polarised): 16 s (bands at 16 k-points) and 56 s (bands at 142 k-points) on 16 vCPUs.", "r²SCAN+rVV10 single point with band energies (8 atoms, 48 k-points, bands at 13 k-points, spin-polarised): 49 s on 4 vCPUs (Intel Xeon).", "r²SCAN+rVV10+SOC single point with band energies, 2 runs (8 atoms, 48 k-points): 2.6 min (bands at 13 k-points) and 7.8 min (with a search for the band edges over many further k-points) on 16 vCPUs (Intel Xeon).", "Together these used 4.7 vCPU-hours."]}}